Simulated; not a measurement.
{"formula": "FeCoAl", "space_group": "P3m1", "property": "surface energy and work function", "of": {"face": "(1 1 -2 0)", "termination": "FeCoAl, with FeCoAl at 2.01 Å beneath it as cut"}, "method": {"name": "r²SCAN on a slab", "program": "dft", "known_error": "In our r²SCAN tests on four faces of Fe and Ni, work functions were 0.25 to 1.0 eV too low, and Fe's mean surface energy matched measurement; other magnets' are untested."}, "notes": ["Those differ slightly, which adds to the error of any difference between the runs, and can by itself fail a check.", "The slab was started in the crystal's magnetic order, and no other was tried at the face.", "The surface stress is rough: in our test on one face of a metal, it went from 0.8 to 1.9 N/m with the mesh and the thickness.", "The moments are sizes, for each element's outermost atoms, however deep those lie. Each is within a sphere whose radius is about 0.4 of its atom's shortest bond, so a change in that bond at the face changes the value by that alone.", "The cut breaks 17.3 Co–Al (2.45 to 2.49 Å), 17.3 Fe–Al (2.46 to 2.88 Å), 17.3 Fe–Co (2.44 to 2.84 Å), 5.8 Al–Al (2.87 Å), 5.8 Co–Co (2.90 Å) and 5.8 Fe–Fe (2.47 Å) bonds per nm², for the two new faces together.", "The slab is bare and stoichiometric. A learned potential (PET-OMat) chose its cut and starting positions, from which r²SCAN relaxed it. A reconstruction may have been missed, and no other thickness was tried.", "The remaining notes are on the crystal's structure and ground state.", "r²SCAN puts the magnetic metals Cr, Fe and Co too low in energy beside many of their compounds, so one that has been made can seem unstable, most of all where that element is among its competing phases.", "r²SCAN can give a metal moments that are too large, or that the real one lacks, and can choose the wrong order."], "values": {"surface_energy_J_per_m2": 2.18, "work_function_eV": 4.66, "tensile_surface_stress_averaged_over_directions_N_per_m": 1.8, "outer_atoms_move_out_from_slab_middle_A": {"Fe": {"least": -0.04, "greatest": 0.14}, "Al": {"least": 0.04, "greatest": 0.16}, "Co": {"least": -0.17, "greatest": -0.02}}, "moment_within_spheres_of_topmost_atoms_μB": {"Fe": 2.88, "Co": 1.5}, "their_moment_within_spheres_in_the_crystal_μB": {"Fe": {"least": 2.27, "greatest": 2.81}, "Co": 1.12}}, "structure": {"cell": {"a": 4.013, "c": 5.002}, "sites": [["Fe", "1a", 0, 0, 0], ["Fe", "1b", "1/3", "2/3", 0.1736], ["Co", "1a", 0, 0, 0.4982], ["Co", "1c", "2/3", "1/3", 0.846], ["Al", "1b", "1/3", "2/3", 0.6793], ["Al", "1c", "2/3", "1/3", 0.3414]], "relaxed_in": "r²SCAN", "starting_structure": "a calculated one from the Alexandria database", "slab": {"atoms": 36, "thickness_A": 12.0, "surface_cell": {"a": 5.0, "b": 6.95, "gamma": 90.0}}}, "ground_state": {"method": "r²SCAN", "program": "dft", "energy_above_hull_meV_per_atom": 81, "magnetic_order": "ferromagnetic"}, "run_times": {"this_property": ["The learned potential PET-OMat, first guess at the structure, which DFT may not use (6 atoms): 7 s on 4 vCPUs (Intel Xeon).", "The learned potential PET-OMat, screening and relaxations of candidate slabs, 4 runs (at most 96 atoms): from 26 s (1 face) to 2.9 min (14 faces) on 16 vCPUs (AMD EPYC), summing to 4.7 min.", "r²SCAN relaxation in a fixed cell, 3 runs (spin-polarised, cell with vacuum, 7 steps): from 71 s (18 atoms, 72 k-points) to 5.3 min (36 atoms, 48 k-points) on 16 vCPUs, summing to 9.2 min.", "r²SCAN single point, 3 runs (spin-polarised): from 60 s (12 atoms, 1,456 k-points) to 2.6 min (36 atoms, 88 k-points, cell with vacuum) on 16 vCPUs (AMD EPYC), summing to 6.2 min.", "r²SCAN single point (18 atoms, 154 k-points, spin-polarised, cell with vacuum): 5 s on one H100 GPU.", "r²SCAN single point, 2 runs (6 atoms, spin-polarised): 11 min (2,904 k-points) and 23 min (2,926 k-points) on 4 vCPUs.", "r²SCAN relaxation in a fixed cell, 2 runs (spin-polarised, cell with vacuum): 21 s (18 atoms, 81 k-points, 4 steps) and 5.1 min (36 atoms, 40 k-points, 7 steps) on 16 vCPUs (AMD EPYC).", "r²SCAN single point, 4 runs (spin-polarised): from 17 s (6 atoms, 2,548 k-points) to 3.8 min (36 atoms, 77 k-points, cell with vacuum) on 16 vCPUs (AMD EPYC), summing to 6.2 min.", "Together these used 11 vCPU-hours and 5 s of an H100.", "These runs were for 5 cuts of its faces together."]}}